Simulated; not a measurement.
{"formula": "VCo2Al3", "space_group": "P4/mmm", "property": "Bader charges", "method": {"name": "r²SCAN, with Bader's analysis of the density", "program": "our DFT code", "known_error": "In our tests on over 100 crystals, our DFT code's and VASP's mean charges of an element differed by 0.01 e in the median, and by about 0.3 e at most, in perchlorates, where our DFT code's match a calculation with all the electrons."}, "notes": ["Sites are numbered by element in the order of the structure's list, and are given only where an element's atoms differ by 0.05 e or more.", "A Bader charge is not an oxidation state: in a salt it's usually smaller, and in an alloy it also counts how the atoms share the space.", "Our own script averages the atoms' charges, and gives any maximum of the density on a bond between two like atoms of a non-metal or metalloid to those atoms.", "Electrons between the atoms, as in an electride, count as an atom's unless the density has a maximum there.", "The remaining notes are on the crystal's structure and ground state.", "r²SCAN puts the magnetic metals Cr, Fe and Co too low in energy beside many of their compounds, so one that has been made can seem unstable, most of all where that element is among its competing phases.", "r²SCAN can give a metal moments that are too large, or that the real one lacks, and can choose the wrong order."], "values": {"mean_charges_e": {"V": 0.22, "Co": -2.25, "Al": 1.43}, "charges_of_unlike_sites_e": {"Al1": 2.02, "Al2": 1.13}, "mean_basin_volumes_Å3": {"V": 14.3, "Co": 18.7, "Al": 7.8}}, "structure": {"cell": {"a": 2.759, "c": 9.885}, "sites": [["V", "1a", 0, 0, 0], ["Co", "2g", 0, 0, 0.3495], ["Al", "1d", 0.5, 0.5, 0.5], ["Al", "2h", 0.5, 0.5, 0.2009]], "relaxed_in": "r²SCAN", "starting_structure": "a calculated one from the Alexandria database"}, "ground_state": {"method": "r²SCAN", "program": "our DFT code", "energy_above_hull_meV_per_atom": 19, "magnetic_order": "antiferromagnetic"}, "run_times": {"this_property": ["Our DFT code, r²SCAN single point with Bader charges (12 atoms, 588 k-points, spin-polarised): 20 s on 16 vCPUs (AMD EPYC)."]}}